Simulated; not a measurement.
{"formula": "La5Sn3", "space_group": "I4/mcm", "property": "surface energy and work function", "of": {"face": "(1 1 0)", "terminations": ["half a plane of La, with Sn at 1.08 Å beneath it as cut", "half a plane of La, with La2Sn2 at 1.83 Å beneath it as cut"]}, "method": {"name": "r²SCAN on a slab", "program": "dft", "known_error": "In our r²SCAN tests on four faces of Fe and Ni, work functions were 0.25 to 1.0 eV too low, and Fe's mean surface energy matched measurement; other magnets' are untested."}, "notes": ["The slab was started in the crystal's magnetic order, and no other was tried at the face.", "The surface stress is rough: in our test on one face of a metal, it went from 0.8 to 1.9 N/m with the mesh and the thickness.", "The moments are sizes, for each element's outermost atoms, however deep those lie. Each is within a sphere whose radius is about 0.4 of its atom's shortest bond, so a change in that bond at the face changes the value by that alone.", "The cut leaves half of one plane on each side, and a face that ends in a whole plane can have very different values.", "The cut breaks 17.0 La–Sn (3.33 to 3.74 Å) and 15.3 La–La (3.66 to 4.14 Å) bonds per nm², for the two new faces together.", "The slab's two sides differ, so its energy and stress are their means, and any pair of numbers is in the order of the terminations.", "The slab is bare and stoichiometric. A learned potential (PET-OMat) chose its cut and starting positions, from which r²SCAN relaxed it, with its middle held. A reconstruction may have been missed, and no other thickness was tried.", "The values leave out spin–orbit coupling.", "The remaining notes are on the crystal's structure and ground state.", "r²SCAN can give a metal moments that are too large, or that the real one lacks, and can choose the wrong order."], "structure": {"cell": {"a": 12.849, "c": 6.47}, "sites": [["La", "4b", 0, 0.5, 0.25], ["La", "16k", 0.0833, 0.2152, 0], ["Sn", "4a", 0, 0, 0.25], ["Sn", "8h", 0.1602, 0.6602, 0]], "relaxed_in": "r²SCAN", "starting_structure": "a calculated one from the Materials Project", "slab": {"atoms": 64, "thickness_A": 18.2, "surface_cell": {"a": 6.47, "b": 18.17, "gamma": 90.0}}}, "values": {"mean_surface_energy_J_per_m2": 0.97, "work_function_eV": [2.95, 2.96], "mean_tensile_surface_stress_averaged_over_directions_N_per_m": 0.9, "outer_atoms_move_out_from_slab_middle_A": [{"La": -0.12}, {"La": -0.24}], "moment_within_spheres_of_topmost_atoms_μB": [{"La": 0.43}, {"La": 0.55}], "their_moment_within_spheres_in_the_crystal_μB": [{"La": 0.3}, {"La": 0.3}]}, "ground_state": {"method": "r²SCAN", "program": "dft", "energy_above_hull_meV_per_atom": 0, "magnetic_order": "ferromagnetic"}, "notes_on_the_results": {"notes": ["Another cut of this face gives 0.9 J/m², as the mean of its two sides."]}, "run_times": {"this_property": ["The learned potential PET-OMat, first guess at the structure, which DFT may not use (16 atoms): 9 s on 4 vCPUs (AMD EPYC).", "The learned potential PET-OMat, screening and relaxations of candidate slabs, 3 runs (at most 96 atoms): from 42 s (1 face) to 4.5 min (12 faces) on 16 vCPUs, summing to 6.4 min.", "r²SCAN relaxation in a fixed cell, 5 runs (spin-polarised, cell with vacuum): from 3.0 min (32 atoms, 18 k-points, 6 steps) to 18 min (64 atoms, 12 k-points, 7 steps) on 16 vCPUs (AMD EPYC), summing to 37 min.", "r²SCAN single point, 9 runs (spin-polarised): from 3.0 min (32 atoms, 45 k-points, cell with vacuum) to 11 min (64 atoms, 27 k-points, cell with vacuum) on 16 vCPUs (AMD EPYC), summing to 51 min.", "Together these used 25 vCPU-hours.", "These runs were for 5 cuts of its faces together."]}}